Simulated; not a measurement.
{"formula": "PbZn2(BO3)2", "space_group": "Pccn", "property": "refractive index and optical absorption", "method": {"name": "r²SCAN by independent particles, moved to HSE06's gap, without excitons, local fields, phonons or spin–orbit coupling", "program": "dft", "known_error": "In our tests on 54 crystals with direct gaps over 1.2 eV, it missed the refractive index measured below the gap by 3% on average, while Abbe numbers were about a quarter too high, and absorption near the edge was often only half the measured."}, "notes": ["If p, d or f levels of Pb form a band edge, spin–orbit coupling mixes them, which can brighten a weak or forbidden transition, though not one that parity forbids, and can shrink the spread between polarisations.", "The onsets share the error of HSE06's gap. In our tests on 56 compounds of Tl, Pb or Bi, HSE06 without spin–orbit coupling missed the measured gap by 0.5 eV on average, and was usually too wide.", "The remaining notes are on the crystal's structure and ground state.", "The gap in r²SCAN is typically 20 to 30% too narrow, by our tests.", "With spin–orbit coupling a gap in r²SCAN is usually too narrow, so it needn't be nearer the real one than the gap without."], "caution": "Some of these results are doubtful; see the notes after them.", "values": {"refractive_index_at_long_wavelengths": 1.76, "electronic_permittivity": 3.11, "refractive_index_at_589_nm": 1.79, "refractive_index_at_589_nm_by_polarisation": {"along a": 1.81, "along b": 1.76, "along c": 1.8}, "birefringence_at_long_wavelengths": 0.05, "birefringence_at_589_nm": 0.052, "abbe_number": 40, "onset_of_direct_absorption_at_1_per_μm_eV": 5.64, "onset_above_band_gap_eV": 0.57, "onset_of_direct_absorption_at_10_per_μm_eV": 5.89, "direct_absorption_at_589_nm_per_μm": 0, "efficiency_of_an_ideal_solar_cell_0.5_μm_thick_by_direct_absorption_percent": 0.0}, "structure": {"cell": {"a": 4.967, "b": 11.18, "c": 10.616}, "sites": [["Pb", "4c", 0.25, 0.25, 0.0646], ["Zn", "8e", 0.1817, 0.0002, 0.3496], ["B", "8e", 0.1952, 0.603, 0.5841], ["O", "8e", 0.0781, 0.1262, 0.9125], ["O", "8e", 0.1557, 0.6236, 0.9776], ["O", "8e", 0.1813, 0.5541, 0.1882]], "relaxed_in": "r²SCAN", "starting_structure": "a measured one from the Crystallography Open Database"}, "ground_state": {"method": "r²SCAN", "program": "dft", "energy_above_hull_meV_per_atom": 4, "magnetic_order": "none"}, "notes_on_the_results": {"notes": ["Every transition is moved up by 1.18 eV, which makes the least direct gap 5.11 eV, as in HSE06. The band gap in HSE06 is 5.07 eV, and without phonons nothing is absorbed between the two.", "The transition across r²SCAN's least direct gap, at Γ, is forbidden or nearly so: its Kane energy 2|p|²/m is under 0.01 eV. The first transition at that point whose mean Kane energy is 1 eV or more lies 0.58 eV higher.", "Direct absorption that is under 1 per μm, but can still matter in a thick piece, begins at the least direct gap of 5.11 eV.", "Some polarisation reaches 1 per μm at 5.46 eV, and at 5.71 eV all of them do, a spread of 0.25 eV. By axis, it is first reached at 5.70 eV along a, 5.46 eV along b and 5.71 eV along c.", "Up to 12 eV, the mean ε₂, smoothed by 0.1 eV, has peaks of 3.8 at 7.7 eV and 2.8 at 10.6 eV.", "Spin–orbit coupling, which is left out, narrows the least direct gap by 0.19 eV, and may move the onsets by as much.", "The remaining notes are on the crystal's structure and ground state.", "The ground state's band edges weren't searched for again with spin–orbit coupling, so its gap with that may be too wide."]}, "run_times": {"this_property": ["HSE06 single point with band energies (44 atoms, 8 k-points, bands at 5 k-points): 37 s on 16 vCPUs (AMD EPYC).", "r²SCAN single point with independent-particle optics (44 atoms, 32 k-points, 288 bands, k·p interpolation between the k-points): 61 s on 16 vCPUs (AMD EPYC).", "r²SCAN single point with independent-particle optics (44 atoms, 32 k-points, 1 k-point for the optics, 74 empty bands): 32 s on 16 vCPUs (AMD EPYC).", "Together these used 35 vCPU-minutes."]}}